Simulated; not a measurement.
{"formula": "RbGeNbS5", "space_group": "P-1", "property": "spin–orbit splittings at the band edges", "method": {"name": "r²SCAN with spin–orbit coupling", "program": "dft", "known_error": "In our tests on 11 semiconductors with no atom heavier than tellurium, r²SCAN's split-off energies were typically 5% under the measured ones (in Carrier and Wei, arXiv:cond-mat/0403409), while its gaps are usually too narrow, and its spin splittings have had only one test against measurement (Sakano et al., arXiv:1205.3005)."}, "notes": ["The bands, and so the gap, were made self-consistent with spin–orbit coupling, with no atom moved.", "The crystal has an inversion, which with time reversal keeps every level twofold, so no band's spins are split.", "The remaining notes are on the crystal's structure and ground state.", "The gap in r²SCAN+rVV10 is typically 20 to 30% too narrow, by our tests."], "structure": {"cell": {"a": 7.049, "b": 7.001, "c": 8.95, "alpha": 70.77, "beta": 78.67, "gamma": 74.73}, "sites": [["Rb", "2i", 0.0814, 0.373, 0.3162], ["Ge", "2i", 0.4806, 0.7074, 0.3781], ["Nb", "2i", 0.2628, 0.9597, 0.994], ["S", "2i", 0.0648, 0.7626, 0.969], ["S", "2i", 0.1952, 0.8813, 0.2943], ["S", "2i", 0.2718, 0.1349, 0.7001], ["S", "2i", 0.4292, 0.2511, 1.002], ["S", "2i", 0.4362, 0.6152, 0.6471]], "relaxed_in": "r²SCAN+rVV10", "starting_structure": "a calculated one from the Open Quantum Materials Database"}, "values": {"r²SCAN_gap_without_the_coupling_eV": 1.11, "r²SCAN_gap_with_the_coupling_eV": 1.1, "valence_top_at": "Γ", "conduction_bottom_at": "Γ", "valence_spin_splitting_meV": 0, "valence_spin_splitting_coefficient_α_eV_Å": 0, "conduction_spin_splitting_meV": 0, "conduction_spin_splitting_coefficient_α_eV_Å": 0}, "ground_state": {"method": "r²SCAN+rVV10", "program": "dft", "energy_above_hull_meV_per_atom": 17, "magnetic_order": "none"}, "notes_on_the_results": {"notes": ["Without the coupling, neither edge is a threefold level that lies clear of the other bands, so no split-off energy is given."]}, "run_times": {"this_property": ["r²SCAN single point (16 atoms, 24 k-points): 16 s on 4 vCPUs (Intel Xeon).", "r²SCAN single point (16 atoms, 120 k-points): 18 s on 16 vCPUs (Intel Xeon).", "r²SCAN single point with band energies, 2 runs (16 atoms, 24 k-points): 12 s (bands at 31 k-points) and 23 s (bands at 104 k-points) on 16 vCPUs (Intel Xeon).", "r²SCAN+SOC single point with band energies (16 atoms, 24 k-points, with a search for the band edges over many further k-points): 26 s on 16 vCPUs (Intel Xeon).", "Together these used 22 vCPU-minutes."]}}